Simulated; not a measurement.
{"formula": "Ca4NiO6", "space_group": "R-3c", "property": "point defect", "of": {"defect": "Cl on O's site"}, "method": {"name": "HSE06 supercell at one k-point, with the atoms held where r²SCAN left them after a search in PBEsol, and corrected for its size", "program": "VASP 6.6.1, with our DFT code for the band gap and the permittivities, and pydefect 0.10.1 for the correction"}, "notes": ["Charges from +1 to −1 were calculated, in a supercell of 88 atoms whose images lie 11.1 Å apart. There, at one mean-value k-point, away from Γ, VASP relaxed ten defect structures with PBEsol, and then, with r²SCAN, the best at each charge that the defect held. A relaxation stops, often at its first step in the second functional, once it is predicted to gain under 4 meV more in the first or 8 meV in the second, and that gain is counted. One that runs out of steps may have up to 50 meV left. The size correction (after Kumagai and Oba) uses a static permittivity of 15.2 to 16.2 by axis.", "Only the nearest neighbours are listed, so longer bonds may be left out. The host's Ni may turn high-spin beside a defect, which wasn't sought, so lower states may have been missed.", "In such a compound of Ni, HSE06's gap may be too wide as well as too narrow, and the levels' depths err with it.", "The remaining notes are on the crystal's structure and ground state.", "The gap in r²SCAN is typically 20 to 30% too narrow, by our tests."], "caution": "Some of these results are doubtful; see the notes after them.", "structure": {"cell": {"a": 9.093, "c": 11.075}, "sites": [["Ca", "6a", 0, 0, 0.25], ["Ca", "18e", 0.3714, 0, 0.25], ["Ni", "6b", 0, 0, 0], ["O", "36f", 0.0296, 0.1846, 0.4006]], "relaxed_in": "r²SCAN", "starting_structure": "a guess, made by putting other elements into another crystal's structure, and relaxing or resizing it with learned potentials"}, "values": {"host_band_gap_eV": 3.04, "stable_charges": [1, 0], "further_charges_may_be_stable": true, "transition_levels": [{"charges": "+1/0", "above_valence_band_eV": 1.17, "below_conduction_band_eV": 1.87}]}, "ground_state": {"method": "r²SCAN", "program": "our DFT code", "energy_above_hull_meV_per_atom": 0, "magnetic_order": "none"}, "notes_on_the_results": {"notes": ["VASP then ran HSE06 on two of the defect's structures and on the perfect cell, with the atoms held. Those are the states that were stable in r²SCAN or might become so, and the hybrid hasn't tested any other charge. The valence-band top is the perfect cell's highest level, moved by r²SCAN's step from its k-point to the true top, and the gap of 3.0 eV is HSE06's by our DFT code.", "As the Fermi level rises through the gap, the defect's charge goes from +1 to 0. (+1/0) lies 1.17 eV above the valence-band top and 1.87 eV below the conduction-band bottom. No negative state was found to be stable in the gap.", "Counting from the valence-band top, the study from r²SCAN's energies, in the same gap, has (+1/0) at 1.67 eV.", "At a charge of +1, it has 1 Ni at 2.26 Å and 5 Ca at 2.55 to 2.81 Å, where O had 1 Ni at 1.91 Å and 5 Ca at 2.28 to 2.57 Å, and lies 0.3 Å off the site. At a charge of 0, with one unpaired electron and 74% of the atoms' spin on one Ni, it has 1 Ni at 2.38 Å, 5 Ca at 2.53 to 2.82 Å and 2 O at 2.72 to 2.75 Å, where O had 1 Ni at 1.91 Å, 5 Ca at 2.28 to 2.57 Å and 1 O at 2.83 Å, and lies 0.4 Å off the site.", "At a charge of −1 the extra electrons spread widely from each of the search's usual starting structures that settled in PBEsol, whose conduction band lies too low. So four distorted starting structures were relaxed again at a k-point where that band lies 0.12 eV higher. None gave a settled structure with those electrons localised in the gap. A DX centre isn't ruled out."], "on_the_method": {"known_error": "Twenty donors' levels were 0.13 eV from measured ones on average, but the eight deeper than 0.1 eV were 0.3 off and the worst 1.2."}}, "run_times": {"this_property": ["Our DFT code, r²SCAN single point (22 atoms, 32 k-points): 10 s on 4 vCPUs (Intel Xeon).", "Our DFT code, HSE06 single point (22 atoms, 32 k-points): 48 s on 16 vCPUs (Intel Xeon).", "Our DFT code, r²SCAN single point with band energies (22 atoms, 108 k-points, bands at 4 k-points): 24 s on 4 vCPUs (Intel Xeon).", "Our DFT code, r²SCAN DFPT Γ-point phonons, permittivity and Born charges with their ground state (22 atoms, 54 k-points, further k-points of its own for the field's response): 97 s on 16 vCPUs (Intel Xeon).", "pydefect, finite-size charge corrections, 11 runs: 2 to 3 s each on 4 vCPUs, summing to 28 s.", "Its runs, timed or not, include those on the perfect crystal, and the semilocal search for the defect's structures."]}}